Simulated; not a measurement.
{"formula": "Ca3Ta2O8", "space_group": "Cmce", "property": "relaxed structure and formation energy", "method": {"name": "r²SCAN", "program": "dft", "known_error": "On oxides and halides in our tests, it missed measured formation enthalpies by 0.07 eV per atom and volumes by 1% on average. Its competing phases and elements may have used one too. Put on one zero, their energies agreed within 0.13 meV per atom in nine of ten, but about one magnetic run in fifty ended in another state."}, "notes": ["A learned potential took the relaxation's first steps, and DFT finished it. No distortion of lower symmetry was looked for, except any that an order of spins or orbitals brings, so the crystal may be unstable against one.", "The values with spin–orbit coupling rest on a further run, with no atom moved. All the others leave it out.", "The hull is built from a list of measured and predicted phases of these elements, in the same method. Most of those were relaxed by a learned potential and then loosely by DFT, which in a few left the potential's cell as it was.", "In our tests the cohesive energies of 22 transition metals missed by 0.4 eV per atom on average, and a compound carries its elements' errors in proportion.", "A label such as Ca1 counts that element's sites, in the structure's order.", "The formation energy is relative to fcc Ca, bcc Ta and O₂ molecules.", "The relaxed crystal is itself among the listed phases, one from the Materials Project.", "In a wide-gap oxide of Ti, V, Nb, Ta, Mo or W, the gap in r²SCAN is typically 0 to 15% below the measured edge of absorption, by our tests."], "values": {"formation_energy_eV_per_atom": -3.241, "energy_above_hull_meV_per_atom": 95, "cohesive_energy_eV_per_atom": 6.69, "band_gap_eV": 5.18, "gap_is_direct": true, "least_direct_gap_eV": 5.18, "density_g_per_cm3": 5.13, "volume_Å3_per_atom": 15.18, "magnetic_order": "none", "formation_energy_with_spin_orbit_eV_per_atom": -3.24, "band_gap_with_spin_orbit_eV": 5.18, "least_direct_gap_with_spin_orbit_eV": 5.18, "dimensions_of_bonding": 3, "is_polar": false, "nearest_neighbours_Å": {"Ta–O": 1.84, "Ca–O": 2.27}, "neighbours": {"Ca1": "6 O (2 at 2.32 and 4 at 2.38 Å) [CaO₆ octahedron, angles 74 to 106°]", "Ca2": "6 O (2 at 2.27, 2 at 2.35 and 2 at 2.45 Å) [CaO₆ octahedron, angles 80 to 99°]", "Ta": "4 O (2 at 1.84, 1 at 1.85 and 1 at 1.90 Å) [TaO₄ tetrahedron]", "O1": "1 Ta at 1.90 Å and 3 Ca (1 at 2.32 and 2 at 2.45 Å)", "O2": "1 Ta at 1.85 Å and 2 Ca at 2.27 Å", "O3": "1 Ta at 1.84 Å and 2 Ca at 2.35 and 2.38 Å"}, "shortest_distances_of_other_pairs_Å": {"Ca–Ca": 3.38, "Ta–Ta": 3.62, "Ca–Ta": 3.71}, "lowest_mixture_of_other_formulas": [{"formula": "Ca4Ta2O9", "space_group": "P2_1/c", "share_of_atoms": 0.577, "formation_energy_eV_per_atom": -3.342, "structure_is_from": "the Materials Project"}, {"formula": "Ca2Ta2O7", "space_group": "P2_1", "share_of_atoms": 0.423, "formation_energy_eV_per_atom": -3.328, "structure_is_by_analogy": true}], "energy_above_that_mixture_meV_per_atom": 95}, "structure": {"cell": {"a": 6.791, "b": 12.611, "c": 9.216}, "sites": [["Ca", "4a", 0, 0, 0], ["Ca", "8e", 0.25, 0.142, 0.25], ["Ta", "8f", 0, 0.1148, 0.6179], ["O", "8f", 0, 0.0024, 0.252], ["O", "8f", 0, 0.2406, 0.7211], ["O", "16g", 0.2209, 0.114, 0.5015]], "relaxed_in": "r²SCAN", "before_relaxation": {"source": "a calculated one from the Alexandria database", "space_group": "Cmce", "cell": {"a": 6.872, "b": 12.724, "c": 9.32}, "sites": [["Ca", "4a", 0, 0, 0], ["Ca", "8e", 0.25, 0.1425, 0.25], ["Ta", "8f", 0, 0.1146, 0.6172], ["O", "8f", 0, 0.0019, 0.2514], ["O", "8f", 0, 0.2412, 0.7188], ["O", "16g", 0.2204, 0.1137, 0.5008]]}}, "notes_on_the_results": {"notes": ["Through its 6 O, each Ca shares edges with 4 Ca, and corners with 6 Ta. Through its 4 O, Ta shares corners with 9 Ca.", "Another structure of this formula, one from the Materials Project in space group I4_1/a, lies 70 meV per atom below the crystal. That structure has a formation energy of −3.311 eV per atom and 13.1 Å³ per atom, and is listed with 52 atoms in its primitive cell. On its own mesh of k-points, that structure's gap is 4.8 eV in r²SCAN.", "No moments survive from a start with parallel spins.", "The band gap is direct, at Γ."]}, "run_times": {"relaxation_and_ground_state": ["The learned potential PET-MAD, first guess at the structure, which DFT may not use (26 atoms): 13 s on 4 vCPUs (AMD EPYC).", "r²SCAN single point, 2 runs (26 atoms): 12 s (3×3×3 k-mesh) and 26 s (24 k-points, spin-polarised) on 4 vCPUs (AMD EPYC).", "r²SCAN single point (26 atoms, 96 k-points): 12 s on 16 vCPUs (AMD EPYC).", "r²SCAN relaxation (26 atoms, 24 k-points, 5 steps): 11 s on 16 vCPUs (AMD EPYC).", "r²SCAN single point with band energies (26 atoms, 24 k-points, bands at 44 k-points): 12 s on 16 vCPUs (AMD EPYC).", "r²SCAN single point with band energies (26 atoms, 24 k-points, bands at 4 k-points): 15 s on 4 vCPUs (AMD EPYC).", "r²SCAN+SOC single point with band energies (26 atoms, 3×3×3 k-mesh, bands at 9 k-points): 22 s on 16 vCPUs (AMD EPYC).", "Together these used 20 vCPU-minutes."]}}